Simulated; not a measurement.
{"material": "amorphous Al₆₁Ti₃₉ oxide", "family": "optical oxide films and glasses", "design": {"base": "Al", "second": "Ti", "second_percent": 39, "third": null, "third_percent": 0, "fourth": null, "fourth_percent": 0}, "nominal_atomic_percent": {"Al": 22.63, "O": 62.89, "Ti": 14.47}, "method": "One cell of this glass, which learned potentials quenched from the melt and DFT then relaxed. One cell's values scatter about the glass's. Springs kept the hot anions from pairing. So fast a quench leaves more disorder than a real glass has, and the composition may really crystallise or unmix. VASP then calculated the cells in r²SCAN+rVV10 at one k-point, without spin. A learned potential proposes how the ions follow a strain or a field, and directions in which it slides are pinned. That can leave one cell's modulus a fifth too high. The moduli are Voigt's averages, an upper bound. Neighbours are counted within 1.32 times the cation's usual distance to its three nearest anions, and their means are over the cations. The mean bond length averages each kind of bond's median. The formation energy is from the elements' crystals and molecules, with no correction. The electrons' responses are plain r²SCAN's. The spectrum is of independent electrons on a finer mesh, with the empty bands raised by HSE06's shift. Tauc's line is fitted where α is 30,000 to 200,000 per cm, and no gap is given where it ends well below the cells' lowest transitions. The index is at 633 nm, from ε∞ in a finite field, with that spectrum's dispersion.", "check_against_measurements": {"summary": "Against measurements on dense films and bulk glasses of oxides and oxynitrides, this method's mean error, and its root-mean-square error in a change, were: density 1% low and 5% (45 cases); Young's modulus 18% low and 21% (29 cases); index 1% high and 3% (34 cases); dielectric constant κ 3% low and 37% (76 cases); Tauc gap 13% low and 23% (31 cases, and 1 with no value). Over amorphous materials of all sorts, they were 1% high and 2% for 50 bond lengths, and 1% high and 13% for 53 coordination numbers. No formation energy or thermal conductivity was compared.", "properties": {"density": {"bar": "met", "least_change_taken_as_resolved": "12%"}, "Young's modulus": {"bar": "missed, with an error in a change of 21% (23% among films), against a bar of 11% and 64% for predicting no change", "least_change_taken_as_resolved": "26%"}, "refractive index": {"bar": "missed, with an error in a change of 4.1% among films, against a bar of 3.5% and 19% for predicting no change", "least_change_taken_as_resolved": "7%"}, "dielectric constant κ": {"bar": "missed, with an error in a change of 37% (45% among films), against a bar of 15% and 90% for predicting no change", "least_change_taken_as_resolved": "57%"}, "Tauc gap": {"bar": "missed, with an error in a change of 23%, against a bar of 9% and 39% for predicting no change", "least_change_taken_as_resolved": "26%"}, "mean bond length": {"bar": "missed, with an error in a change of 2.7% among films, against a bar of 2% and 22% for predicting no change", "least_change_taken_as_resolved": "4%"}, "mean coordination number": {"bar": "missed, with an error in a change of 13% (15% among films), against a bar of 10% and 69% for predicting no change", "least_change_taken_as_resolved": "17%"}}}, "atoms_in_the_cell": {"Al": 22, "O": 61, "Ti": 14}, "density_g_per_cm3": 3.561, "youngs_modulus_gpa": 128.688, "mean_coordination": 5.0, "mean_bond_length_angstrom": 1.871, "formation_energy_ev_per_atom": -3.248, "static_dielectric_constant": 16.994, "refractive_index": 2.011, "tauc_gap_ev": 4.427, "bulk_modulus_gpa": 100.798, "shear_modulus_gpa": 49.987, "electronic_dielectric_constant": 3.886, "hse06_gap_between_levels_at_gamma_ev": 4.116, "failures": [], "structure_from_the_learned_potential": {"cubic_cell_side_angstrom": 10.153, "positions_angstrom": {"Al": [[4.087, 7.648, 1.56], [6.62, 7.382, 0.133], [2.428, 8.981, 7.054], [0.601, 1.235, 8.149], [7.831, 9.741, 8.77], [8.39, 5.205, 8.599], [4.627, 1.708, 3.047], [0.593, 6.702, 8.96], [1.74, 9.36, 10.11], [3.094, 5.557, 0.324], [3.54, 4.384, 4.061], [9.182, 8.108, 1.04], [8.522, 4.279, 5.5], [2.928, 6.008, 7.414], [4.345, 0.056, 5.271], [7.86, 2.266, 7.859], [7.106, 1.785, 1.222], [1.129, 3.495, 3.392], [6.855, 1.984, 5.154], [9.74, 1.782, 5.135], [9.929, 0.854, 1.87], [2.077, 3.153, 6.279]], "O": [[5.801, 3.184, 8.664], [1.922, 4.858, 6.549], [7.372, 7.867, 4.064], [6.131, 6.815, 6.348], [9.991, 7.008, 2.509], [8.375, 4.602, 2.68], [1.478, 7.131, 4.898], [9.915, 3.475, 4.506], [0.862, 1.826, 6.485], [4.502, 5.394, 5.141], [7.096, 2.176, 3.108], [4.773, 6.231, 0.495], [9.024, 5.916, 5.012], [9.51, 6.259, 7.733], [4.538, 5.24, 7.885], [4.713, 3.554, 3.049], [9.018, 0.848, 8.289], [8.204, 0.689, 4.907], [3.673, 7.649, 7.058], [6.908, 5.774, 9.414], [0.487, 1.253, 3.537], [5.683, 8.504, 1.341], [7.244, 9.173, 7.186], [3.879, 1.262, 9.642], [1.708, 10.003, 8.386], [2.499, 9.852, 5.465], [2.055, 5.051, 3.34], [8.131, 8.317, 9.684], [6.452, 1.626, 6.964], [5.632, 8.486, 9.053], [7.551, 4.758, 7.051], [1.033, 2.623, 9.242], [3.395, 8.991, 0.478], [4.093, 7.433, 3.347], [6.792, 3.829, 4.959], [3.579, 3.872, 0.283], [2.496, 2.967, 4.556], [9.809, 5.321, 9.97], [1.175, 0.657, 0.763], [8.6, 2.646, 6.279], [9.446, 8.587, 5.733], [5.578, 8.936, 5.275], [6.774, 0.713, 9.731], [8.957, 9.627, 1.828], [1.662, 8.869, 2.79], [8.892, 2.095, 1.089], [2.206, 5.944, 9.057], [3.526, 2.592, 7.123], [3.962, 0.018, 3.485], [2.522, 6.707, 1.473], [8.534, 3.432, 8.983], [6.304, 5.847, 3.286], [1.026, 3.337, 1.587], [5.168, 1.562, 4.8], [0.54, 8.057, 10.139], [5.507, 1.035, 1.632], [1.292, 7.623, 7.441], [7.807, 6.979, 1.449], [6.478, 3.531, 0.998], [2.954, 1.751, 2.22], [4.357, 10.088, 7.163]], "Ti": [[2.153, 0.134, 3.611], [6.647, 3.971, 2.937], [5.431, 8.38, 7.248], [5.763, 5.038, 6.571], [9.913, 3.506, 0.179], [0.073, 6.98, 6.038], [4.746, 1.72, 7.965], [5.494, 7.098, 4.387], [8.246, 6.362, 3.11], [1.541, 6.938, 3.097], [7.777, 9.112, 5.367], [2.543, 2.27, 0.568], [5.571, 4.478, 9.86], [5.109, 9.944, 0.323]]}}, "structure_relaxed_by_dft": {"cubic_cell_side_angstrom": 10.146, "positions_angstrom": {"Al": [[4.077, 7.634, 1.57], [6.63, 7.386, 0.133], [2.415, 8.976, 7.054], [0.614, 1.232, 8.144], [7.824, 9.733, 8.744], [8.377, 5.2, 8.601], [4.612, 1.699, 3.03], [0.571, 6.721, 8.942], [1.743, 9.359, 10.112], [3.054, 5.552, 0.329], [3.553, 4.366, 4.048], [9.182, 8.113, 1.054], [8.53, 4.281, 5.512], [2.936, 5.978, 7.417], [4.33, 0.048, 5.262], [7.878, 2.256, 7.846], [7.105, 1.78, 1.206], [1.134, 3.464, 3.378], [6.844, 1.985, 5.11], [9.74, 1.804, 5.137], [9.921, 0.865, 1.867], [2.09, 3.137, 6.274]], "O": [[5.779, 3.191, 8.653], [1.918, 4.832, 6.572], [7.339, 7.863, 4.06], [6.118, 6.805, 6.349], [9.988, 7.02, 2.52], [8.387, 4.6, 2.634], [1.487, 7.098, 4.92], [9.917, 3.495, 4.499], [0.884, 1.806, 6.475], [4.492, 5.355, 5.168], [7.106, 2.171, 3.094], [4.745, 6.207, 0.514], [8.992, 5.923, 5.011], [9.479, 6.259, 7.713], [4.537, 5.245, 7.915], [4.723, 3.537, 3.04], [9.025, 0.833, 8.28], [8.212, 0.719, 4.908], [3.644, 7.631, 7.067], [6.894, 5.778, 9.416], [0.492, 1.299, 3.515], [5.675, 8.484, 1.343], [7.234, 9.159, 7.161], [3.881, 1.263, 9.642], [1.727, 10.004, 8.394], [2.497, 9.838, 5.466], [2.068, 5.033, 3.333], [8.134, 8.323, 9.678], [6.466, 1.648, 6.94], [5.631, 8.48, 9.05], [7.534, 4.755, 7.049], [1.041, 2.616, 9.234], [3.392, 8.991, 0.506], [4.08, 7.388, 3.353], [6.821, 3.817, 4.939], [3.563, 3.873, 0.268], [2.508, 2.953, 4.551], [9.791, 5.334, 9.952], [1.175, 0.658, 0.773], [8.645, 2.67, 6.309], [9.445, 8.605, 5.678], [5.539, 8.904, 5.271], [6.765, 0.725, 9.7], [8.954, 9.625, 1.858], [1.652, 8.857, 2.827], [8.886, 2.088, 1.067], [2.188, 5.965, 9.044], [3.541, 2.572, 7.106], [3.942, 0.008, 3.469], [2.497, 6.717, 1.47], [8.518, 3.431, 8.983], [6.318, 5.821, 3.303], [1.021, 3.346, 1.573], [5.165, 1.542, 4.776], [0.539, 8.064, 10.141], [5.513, 1.023, 1.628], [1.236, 7.663, 7.438], [7.803, 6.99, 1.461], [6.462, 3.519, 0.982], [2.945, 1.761, 2.212], [4.372, 10.072, 7.158]], "Ti": [[2.142, 0.149, 3.616], [6.663, 3.969, 2.915], [5.416, 8.367, 7.242], [5.757, 5.016, 6.594], [9.902, 3.518, 0.18], [0.059, 6.994, 6.034], [4.775, 1.72, 7.957], [5.49, 7.076, 4.399], [8.255, 6.354, 3.111], [1.55, 6.92, 3.115], [7.771, 9.12, 5.339], [2.548, 2.261, 0.542], [5.542, 4.489, 9.857], [5.104, 9.927, 0.326]]}}, "run_times": ["melt and quench on the learned potential PET-MAD-S 1.6, 3 runs (97 atoms): 4,388 to 8,118 s each on 4 vCPUs (AMD EPYC).", "r²SCAN+rVV10 relaxation in VASP, 6 runs (97 atoms): 551 to 2,260 s each on 16 vCPUs (AMD EPYC, Intel Xeon).", "r²SCAN response to a field in VASP, 4 runs (97 atoms): 695 to 1,225 s each on 16 vCPUs (AMD EPYC, Intel Xeon).", "r²SCAN+rVV10 force constants in VASP, 4 runs (97 atoms): 484 to 1,471 s each on 16 vCPUs (AMD EPYC, Intel Xeon).", "r²SCAN+rVV10 elastic constants in VASP, 6 runs (97 atoms): 573 to 1,607 s each on 16 vCPUs (AMD EPYC, Intel Xeon).", "HSE06 levels in VASP, 4 runs (97 atoms): 101 to 174 s each on 16 vCPUs (AMD EPYC, Intel Xeon).", "r²SCAN optical spectrum in VASP, 4 runs (97 atoms): 309 to 544 s each on 16 vCPUs (AMD EPYC, Intel Xeon).", "melt and quench on the learned potential PET-MAD-S 1.6 (with VASP's single points, to correct its pressure), 3 runs (97 atoms): 3,402 to 4,577 s each on 4 vCPUs (AMD EPYC, Intel Xeon)."]}